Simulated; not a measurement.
{"formula": "CsAuI3", "space_group": "I4/mmm", "property": "surface energy and band edges", "of": {"face": "(1 0 1)", "terminations": ["I, with Au at 1.48 Å beneath it as cut", "Cs, with 2 I at 0.13 Å beneath it as cut"]}, "method": {"name": "r²SCAN+rVV10 on a slab", "program": "dft"}, "notes": ["The cut breaks 13.4 Cs–I (4.13 to 4.18 Å) and 3.3 Au–I (3.13 Å) bonds per nm², besides 1.7 Au–I (3.38 Å) contacts, for the two new faces together.", "The slab's two sides differ, so its energy and stress are their means, and any pair of numbers is in the order of the terminations.", "The slab is bare and stoichiometric. A learned potential (PET-OMat) chose its cut.", "The values leave out spin–orbit coupling."], "caution": "Some of these results are doubtful; see the notes after them.", "structure": {"cell": {"a": 8.216, "c": 11.992}, "sites": [["Cs", "4d", 0, 0.5, 0.25], ["Au", "2a", 0, 0, 0], ["Au", "2b", 0, 0, 0.5], ["I", "4e", 0, 0, 0.2183], ["I", "8h", 0.2689, 0.2689, 0]], "relaxed_in": "r²SCAN+rVV10", "starting_structure": "a measured one from the Crystallography Open Database", "slab": {"atoms": 30, "thickness_A": 20.3, "surface_cell": {"a": 8.22, "b": 8.35, "gamma": 119.5}}}, "values": {"mean_surface_energy_J_per_m2": null, "ionisation_energy_eV": null, "electron_affinity_eV": null}, "ground_state": {"method": "r²SCAN+rVV10", "program": "dft", "energy_above_hull_meV_per_atom": 0, "magnetic_order": "none"}, "notes_on_the_results": {"notes": ["As cut, the slab seems to have an electric field inside, from a polar cut or from charge that passes between its sides, and it wasn't relaxed. Another termination of this face needn't have one. Such a field tilts a slab's levels, and makes its energy depend on its thickness. So its figures are unreliable, and none is given as a value.", "The remaining notes are on the crystal's structure and ground state.", "Only estimates put some other structures of this formula higher, so one may still be lower. They rest partly on a stored DFT result in the DFT code's r²SCAN, shifted by a fit to the scale of the DFT code's r²SCAN+rVV10, and partly on a structure that a learned potential relaxed, and DFT didn't.", "In our tests on compounds of Rh, Ir, Pd, Pt or Au with oxygen or a halogen, so narrow a gap in r²SCAN+rVV10 was typically 45 to 65% narrower than HSE06's, which may itself be too wide."], "on_the_method": {"known_error": "None applies, since it gives no value."}}, "run_times": {"this_property": ["The learned potential PET-OMat, first guess at the structure, which DFT may not use (10 atoms): 10 s on 4 vCPUs (Intel Xeon).", "The learned potential PET-OMat, screening and relaxations of candidate slabs, 3 runs (at most 128 atoms): from 48 s (1 face) to 6.5 min (12 faces) on 16 vCPUs, summing to 8.2 min.", "r²SCAN+rVV10 relaxation in a fixed cell (30 atoms, 6 k-points, cell with vacuum, 5 steps): 85 s on 4 vCPUs (AMD EPYC 9R45).", "r²SCAN+rVV10 single point, 3 runs: from 20 s (10 atoms, 108 k-points) to 51 s (30 atoms, 12 k-points, cell with vacuum) on 4 vCPUs, summing to 2.0 min.", "r²SCAN+rVV10 single point (20 atoms, 40 k-points): 21 s on 16 vCPUs (Intel Xeon).", "r²SCAN+rVV10 relaxation in a fixed cell, 7 runs (cell with vacuum): from 23 s (30 atoms, 9 k-points, 5 steps) to 3.0 min (60 atoms, 6 k-points, 10 steps) on 16 vCPUs (AMD EPYC), summing to 11 min.", "r²SCAN+rVV10 single point, 14 runs: from 17 s (30 atoms, 4 k-points, cell with vacuum) to 2.1 min (60 atoms, 8 k-points, cell with vacuum) on 16 vCPUs, summing to 13 min.", "r²SCAN+rVV10 single point, 2 runs: 28 s (10 atoms, 80 k-points) and 38 s (30 atoms, 4 k-points, cell with vacuum) on 4 vCPUs (AMD EPYC).", "r²SCAN+rVV10 single point with band energies, 4 runs (cell with vacuum): from 85 s (40 atoms, 16 k-points, bands at 16 k-points) to 4.7 min (60 atoms, 8 k-points, bands at 17 k-points) on 16 vCPUs (AMD EPYC), summing to 12 min.", "r²SCAN+rVV10 single point with band energies (10 atoms, 75 k-points, bands at 1 k-point): 13 s on 4 vCPUs (AMD EPYC).", "HSE06 single point with band energies (10 atoms, 75 k-points, bands at 3 k-points): 44 s on 16 vCPUs (AMD EPYC).", "HSE06 single point, 4 runs (4 k-points, cell with vacuum): from 91 s (30 atoms) to 4.5 min (40 atoms) on 16 vCPUs (AMD EPYC), summing to 12 min.", "Together these used 15 vCPU-hours.", "These runs were for 5 cuts of its faces together."]}}